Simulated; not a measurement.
{"formula": "Ru2MoAl", "space_group": "P4/mmm", "property": "plasma frequency and Fermi velocity", "method": {"name": "r²SCAN", "program": "The DFT code and BoltzTraP2 26.3.1", "known_error": "In our tests on 28 metals, its plasma frequencies missed the measured ones by 13% in the median and were mostly too high, most of all in the magnets Fe and FeSn, at 1.7 and 2.6 times the measured."}, "notes": ["BoltzTraP2 interpolated the bands from 324 irreducible k-points. The sums over the Fermi surface are at 300 K, without spin–orbit coupling. The plasma frequency is Drude's, unscreened. All electrons are taken to have one mean free path λ, which isn't calculated. Correlations that make electrons heavier are left out."], "structure": {"cell": {"a": 2.978, "c": 6.272}, "sites": [["Ru", "2g", 0, 0, 0.2606], ["Mo", "1c", 0.5, 0.5, 0], ["Al", "1d", 0.5, 0.5, 0.5]], "relaxed_in": "r²SCAN", "starting_structure": "a calculated one from the Open Quantum Materials Database"}, "values": {"plasma_frequency_eV": 5.71, "rms_fermi_velocity_1e5_m_per_s": 5.63, "resistivity_times_mean_free_path_1e-16_ohm_m2": 9.12, "lowest_plasma_frequency_eV": 2.91, "highest_plasma_frequency_eV": 6.69, "resistivity_times_mean_free_path_along_best_axis_1e-16_ohm_m2": 6.56, "resistivity_times_mean_free_path_along_worst_axis_1e-16_ohm_m2": 41.6}, "ground_state": {"method": "r²SCAN", "program": "dft", "energy_above_hull_meV_per_atom": 35, "magnetic_order": "none"}, "notes_on_the_results": {"notes": ["The plasma frequency is 6.69 eV in the ab plane and 2.91 along c, with a root mean square of 5.71. On their own k-mesh, these sums have 0.55 states per eV and atom at the Fermi level.", "The resistivity times λ is 6.56 × 10⁻¹⁶ Ω m² in the ab plane and 41.6 along c, with a harmonic mean of 9.12."]}, "run_times": {"this_property": ["r²SCAN single point with band energies, 3 runs (4 atoms, 784 k-points): from 9 s (bands at 126 k-points) to 11 s (bands at 320 k-points) on 4 vCPUs (AMD EPYC), summing to 31 s.", "BoltzTraP2, band interpolation and Boltzmann transport, 2 runs (4 atoms, 6 bands): 13 s (324 irreducible k-points) and 14 s (126 irreducible k-points) on 4 vCPUs (Intel Xeon).", "Together these used 3.9 vCPU-minutes."]}}